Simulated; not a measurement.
{"formula": "LiInS2", "space_group": "Pna2_1", "property": "relaxed structure and ground state", "method": {"name": "LDA", "program": "dft", "in_general": "The crystal is relaxed with density functional theory in a plane-wave PAW code, using LDA, the local density approximation, with spin. DFT starts from a learned potential's guess (PET-MAD or PET-OMat) where that lies near the starting structure, and from the starting structure too where the guess goes far. A few collinear magnetic orders are tried wherever a moment survives, and the relaxation keeps the starting symmetry unless such an order lowers it. All this is at 0 K, for perfectly ordered crystals, without zero-point energy, spin–orbit coupling, a Hubbard U or long-range dispersion forces.", "caveats": ["Its PAW files were made for PBE, and in tests two programs' LDA formation energies typically differed by 0.01 eV per atom, and by 0.02 in oxides."]}, "values": {"volume_Å3_per_atom": 21.57, "density_g_per_cm3": 3.58, "formation_energy_eV_per_atom": -0.972, "band_gap_eV": 2.2, "least_direct_gap_eV": 2.2, "magnetic_order": "none"}, "structure": {"cell": {"a": 6.81, "b": 7.912, "c": 6.404}, "sites": [["Li", "4a", 0.0858, 0.1239, 0], ["In", "4a", 0.0825, 0.6255, 0.0021], ["S", "4a", 0.0832, 0.6312, 0.3849], ["S", "4a", 0.0804, 0.1199, 0.3713]], "relaxed_in": "LDA", "starting_structure": "a measured one from the Crystallography Open Database", "before_relaxation": {"space_group": "Pna2_1", "cell": {"a": 6.887, "b": 8.05, "c": 6.474}, "sites": [["Li", "4a", 0.0912, 0.1121, 0], ["In", "4a", 0.0805, 0.6256, 0.0119], ["S", "4a", 0.0802, 0.6296, 0.3923], ["S", "4a", 0.0842, 0.1263, 0.3862]]}}, "measured": ["Measured at an unlisted temperature: a = 6.887 Å, b = 8.050 Å and c = 6.474 Å (Doklady Akademii Nauk SSSR 280, 398, 1985; COD 1508502). The relaxed volume is 3.9% smaller. In the measured cell, the relaxed fractional coordinates put every atom within 0.12 Å of its measured place."], "notes_on_the_results": {"notes": ["Relaxed LiInS₂: space group Pna2_1, 16 atoms in the primitive cell, 21.57 Å³ per atom, 3.58 g/cm³", "Neighbours: Li has 4 S (2 at 2.37 and 2 at 2.38 Å) [LiS₄ tetrahedron]. In has 4 S (2 at 2.44 and 2 at 2.45 Å) [InS₄ tetrahedron]. S1 has 2 Li at 2.37 Å and 2 In at 2.44 and 2.45 Å. S2 has 2 Li at 2.38 Å and 2 In at 2.44 and 2.45 Å. The shortest Li–In distance is 3.91 Å, In–In 3.93 Å and Li–Li 3.93 Å.", "Formation energy: −0.972 eV per atom, from bcc Li (space group Im-3m), tetragonal In (space group I4/mmm) and orthorhombic S₈ (space group Fddd).", "Magnetism: no moments survive from a start with parallel spins.", "Band gap (LDA): 2.20 eV, direct, at Γ."]}, "run_times": {"this_calculation": ["LDA single point, 2 runs (16 atoms): 17 s (120 k-points) and 29 s (36 k-points, spin-polarised) on 4 vCPUs.", "LDA relaxation (16 atoms, 36 k-points, 6 steps): 38 s on 4 vCPUs (Intel Xeon).", "LDA single point with band energies, 2 runs (16 atoms, 36 k-points): 17 s (bands at 55 k-points) and 19 s (bands at 4 k-points) on 4 vCPUs.", "Together these used 8.0 vCPU-minutes."]}}